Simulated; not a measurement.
{"formula": "CsAgSe4", "space_group": "P2_12_12_1", "property": "band gap's change with temperature", "method": {"name": "the non-adiabatic theory of Allen, Heine and Cardona, with r²SCAN's electrons and harmonic phonons from displaced atoms in a supercell, and a learned potential's thermal expansion", "program": "VASP 6.6.1, with our DFT code for the Born charges, the electronic permittivity and the expansion's effect on the gap; UPET 0.3.1 for the learned potentials; phonopy 4.13.0 to test the phonons; and our own scripts for the force constants, the longest polar waves, Fröhlich's estimate and the expansion", "known_error": "In our tests on tetrahedral group IV, III–V and II–VI semiconductors, 12 slopes near 300 K were typically 12% off measurement, mostly too gentle, and 15 zero-point shifts 40% off (most against the values in Miglio et al., arXiv:2011.12765), mostly too large in size, but other crystals may err far more: in LiH the method missed nearly all of the gap's measured fall from 0 to 300 K."}, "notes": ["Each shift, and each change of the cell, is from the static crystal, whose atoms are at rest. A band edge's shift is positive upward in energy. The edges' wave vectors are the ground state's, and a real or warm crystal may order its valleys otherwise. Excitons, spin–orbit coupling and the phonons' anharmonicity are left out.", "The thermal expansion is by the quasi-harmonic approximation to first order, in the learned potential PET-OMAD, on a structure that the potential relaxed and DFT didn't. Its strains are put on the cell that is given, and DFT gives their effect on the gap.", "Such potentials' expansions are typically 10 to 20% off measurement, and sometimes far more, and they often err on which axis expands more.", "The phonons were calculated in one supercell, of 48 atoms and with one wave vector for its electrons, and interpolated to a mesh of 16×8×6, with a correction for longer polar waves.", "A broadening of the levels by 20 meV leaves the polar phonons' part of the slope unsure by about 20%, and usually too steep.", "The interpolation has the atoms' dipoles but not their quadrupoles, which overstates the piezoelectric coupling to sound, and can steepen the gap's fall by a few hundredths of a meV/K.", "The vibrations are calculated without rVV10, in the cell that was relaxed with it.", "The real gap of some compounds of Ag widens with warming. If this is such a crystal, even the slope's sign may be wrong. After our tests, and with our DFT code, this method gave PbTe +0.03 meV/K in all and −0.08 at a fixed lattice, against a measured +0.3 to +0.5 (quoted in arXiv:1809.02643).", "Fröhlich's binding, αħω, is what the field of the polar phonons alone would give a carrier at its band edge, and is only for comparison. Its mass is the square of the mean of √m over directions and over the edge's bands, a polar phonon's energy from the edge.", "A band edge's k is in the reciprocal vectors of the cell that is given.", "The gap at 300 K is the ground state's gap plus the shift, so it has that gap's error.", "The remaining notes are on the crystal's structure and ground state.", "r²SCAN+rVV10 puts Cu's and Ag's filled d levels too high, so such a compound's gap is typically 0.6 to 1.1 eV too narrow, and can close."], "caution": "Some of these results are doubtful; see the notes after them.", "structure": {"cell": {"a": 5.807, "b": 9.018, "c": 13.744}, "sites": [["Cs", "4a", 0.1573, 0.0571, 0.3334], ["Ag", "4a", 0.0478, 0.1276, 0.0592], ["Se", "4a", 0.1012, 0.5758, 0.9254], ["Se", "4a", 0.1276, 0.6891, 0.612], ["Se", "4a", 0.1431, 0.3617, 0.8242], ["Se", "4a", 0.21, 0.862, 0.0968]], "relaxed_in": "r²SCAN+rVV10", "starting_structure": "a measured one from the Crystallography Open Database"}, "values": {"slope_at_300_K_meV_per_K": -0.95, "zero_point_shift_meV": -115, "shift_at_300_K_meV": -333, "change_from_0_to_300_K_meV": -218, "band_gap_at_300_K_in_r²SCAN+rVV10_eV": 1.13, "by_vibrations_at_a_fixed_lattice": {"slope_at_300_K_meV_per_K": -0.98, "zero_point_shift_meV": -117, "shift_at_300_K_meV": -346}, "by_thermal_expansion": {"slope_at_300_K_meV_per_K": 0.04, "zero_point_shift_meV": 2, "shift_at_300_K_meV": 13}, "valence_edge_at_a_fixed_lattice": {"at": "the zone-boundary point k = (0.5, 0.5, 0)", "slope_at_300_K_meV_per_K": 0.32, "zero_point_shift_meV": 33, "shift_at_300_K_meV": 112}, "conduction_edge_at_a_fixed_lattice": {"at": "a point near k = (0.45, 0, 0)", "slope_at_300_K_meV_per_K": -0.67, "zero_point_shift_meV": -84, "shift_at_300_K_meV": -235}, "frohlich_coupling": {"hole": 2.2, "electron": 1.7}, "frohlich_binding_meV": {"hole": 22, "electron": 17}, "frohlich_mass_m_e": {"hole": 1.9, "electron": 1.1}, "mean_electronic_permittivity": 6.4, "mean_static_permittivity": 8.7, "mean_polar_phonon_meV": 10, "mean_phonon_meV": 14, "rms_displacement_along_one_axis_pm": {"Se": {"0 K": 5.1, "300 K": 15.2}, "Ag": {"0 K": 5.3, "300 K": 17.5}, "Cs": {"0 K": 5.1, "300 K": 16.5}}, "volume_change_in_a_learned_potential_percent": {"0 K": 0.26, "300 K": 1.39}, "axes_change_at_300_K_in_a_learned_potential_percent": {"a": 0.66, "b": 0.91, "c": -0.18}}, "measured": ["Measured: band gap 1.63 eV (optical diffuse reflectance)."], "ground_state": {"method": "r²SCAN+rVV10", "program": "our DFT code", "energy_above_hull_meV_per_atom": 0, "band_gap_eV": 1.46, "magnetic_order": "none"}, "notes_on_the_results": {"notes": ["A second learned potential, PET-MAD, gives its own expansion, likewise of a structure that it relaxed, which moves the gap by +4 meV at 0 K and +26 meV at 300 K, with a slope of +0.071 meV/K.", "Halving that mesh moves the shifts at 0 and 300 K by 8 and 4 meV, and the slope by 0.01 meV/K.", "The conduction edge's shift was taken 0.05 Å⁻¹ from it, at the nearest point that the sums' meshes hold, which makes it less sure.", "In VASP's runs for the vibrations, the gap between the wave vectors of the ground state's edges is 1.48 eV before any shift."]}, "run_times": {"this_property": ["Our DFT code, r²SCAN single point (24 atoms, 24 k-points): 39 s on 4 vCPUs (AMD EPYC).", "Our DFT code, r²SCAN DFPT permittivity and Born charges with their ground state (24 atoms, 24 k-points, further k-points of its own for the field's response): 2.0 min on 16 vCPUs (AMD EPYC).", "The learned potential PET-OMAD, relaxation, and quasi-harmonic phonons in supercells (24-atom unit cell): 4.7 min on 4 vCPUs (AMD EPYC).", "Our DFT code, r²SCAN+rVV10 single point, 7 runs (24 atoms, 60 k-points): 23 to 24 s each on 16 vCPUs (AMD EPYC), summing to 2.8 min.", "Our DFT code, r²SCAN+rVV10 single point with band energies, 10 runs (24 atoms, 12 k-points): from 18 s (bands at 12 k-points) to 35 s (bands at 30 k-points) on 16 vCPUs, summing to 5.1 min.", "Our DFT code, r²SCAN+rVV10 single point with band energies (24 atoms, 12 k-points, bands at 1 k-point): 25 s on 4 vCPUs (AMD EPYC).", "The learned potential PET-MAD, relaxation, and quasi-harmonic phonons in supercells (24-atom unit cell): 6.5 min on 4 vCPUs (AMD EPYC)."]}}